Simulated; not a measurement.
{"formula": "CaSnTeO6", "space_group": "P312", "property": "second-order optical susceptibility", "method": {"name": "r²SCAN perturbation theory to third order, for the electrons at low frequency with the ions held", "program": "The DFT code, with our own scripts for the figures over directions", "known_error": "In our tests on 17 crystals with gaps over 1.5 eV in r²SCAN, a main entry was typically 15% from the one measured with infrared light and at worst 3 times it, in NaNO₂, and small entries were far rougher."}, "notes": ["The response has local fields but no excitons, and keeps r²SCAN's own gap, which is about 3.5 eV on its k-mesh, though a mesh can miss the band edges.", "d is half of χ⁽²⁾, in Voigt's notation with x along a and z along c. Symmetry, and Kleinman's at low frequency, gives the entries that aren't listed, and all change sign in the inverted crystal.", "A powder's d is Kurtz and Perry's root mean square over orientations, which ignores phase matching. The largest d is a size, without its sign.", "Miller's ratio is the powder's d over the cube of the mean linear susceptibility.", "A direction in square brackets is a lattice vector's.", "The values leave out spin–orbit coupling.", "The remaining notes are on the crystal's structure and ground state.", "The gap in r²SCAN is typically 20 to 30% too narrow, by our tests."], "values": {"powder_d_pm_per_V": 0.34, "largest_d_with_pump_and_harmonic_polarised_alike_pm_per_V": 0.49, "light_polarised_for_that_d": "along [1 −1 0]", "d_pm_per_V": {"d22": 0.49}, "refractive_indices_for_light_polarised": {"across c": 1.887, "along c": 1.712}, "miller_ratio_pm_per_V": 0.026}, "structure": {"cell": {"a": 5.282, "c": 5.007}, "sites": [["Ca", "1a", 0, 0, 0], ["Sn", "1d", "1/3", "2/3", 0.5], ["Te", "1f", "2/3", "1/3", 0.5], ["O", "6l", 0.3762, 0.0187, 0.7169]], "relaxed_in": "r²SCAN", "starting_structure": "a calculated one, made by putting other elements into a structure from the Materials Project or the Crystallography Open Database and relaxing it with the learned potential PET-OMat"}, "ground_state": {"method": "r²SCAN", "program": "dft", "energy_above_hull_meV_per_atom": 0, "magnetic_order": "none"}, "run_times": {"this_property": ["r²SCAN DFPT Raman tensors and χ⁽²⁾ with their ground state (9 atoms, 3×3×3 k-mesh, 80-point k-mesh for the density and further k-points of its own for the field's response): 40 s on 16 vCPUs (Intel Xeon)."]}}